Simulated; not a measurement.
{"formula": "RbPaNpO6", "space_group": "Imma", "property": "effective masses", "method": {"name": "r²SCAN without spin–orbit coupling or phonons, as the bare bands' conductivity masses, averaged over each edge's carriers at 300 K", "program": "The DFT code and BoltzTraP2 26.3.1"}, "notes": ["A carrier's mass is the harmonic mean over directions.", "The distance to the next band is the least at one k-point, among the states within 0.1 eV of the edge.", "The moments are held in their order, which a real crystal may have lost at 300 K. Another order, even of nearly the same energy, can halve or double a heavy mass.", "Values are capped at 50 mₑ. A heavier mass is only rough, and the interpolation's noise can make it far too light.", "In reality an actinide's 5f bands are much changed by spin–orbit coupling and by correlation, which are left out, so the figures for any edge that is made of them are only a rough guide.", "The remaining notes are on the crystal's structure and ground state.", "Few compounds of Pa have been made, so a missing competing phase is likelier than usual.", "A partly filled 5f shell has several states in r²SCAN, and a calculation can end in one that is up to 0.1 eV per atom above the lowest, with another gap and another ranking of the magnetic orders.", "The ground state's moments on neptunium are the spins alone, without the orbital moments that spin–orbit coupling brings. The real moments on neptunium, and their order, may be quite different, or they may vanish.", "r²SCAN puts the filled 5f levels of neptunium too high and the empty ones too low, so the real gap may be much wider than r²SCAN's, as it was by 1.5 to 2 eV in our tests of three dioxides.", "With spin–orbit coupling a gap in r²SCAN is usually too narrow, so it needn't be nearer the real one than the gap without.", "r²SCAN can choose the wrong magnetic order, or give one to a crystal that really has none."], "caution": "Some of these results are doubtful; see the notes after them.", "values": {"electron_mass_mₑ": 4.4, "electron_masses_by_direction_mₑ": {"along b": 1.6, "along c": 26, "along a": 30}, "electron_density_of_states_mass_mₑ": 9.1, "effective_density_of_conduction_states_at_300_K_per_cm3": 6.8e+20, "distance_to_the_next_conduction_band_of_its_spin_eV": 0.0, "hole_mass_mₑ": "over 50", "hole_masses_by_direction_mₑ": {"along b": "over 50", "along a": "over 50", "along c": "over 50"}, "hole_density_of_states_mass_mₑ": 35, "effective_density_of_valence_states_at_300_K_per_cm3": 5.3e+21, "distance_to_the_next_valence_band_of_its_spin_eV": 0.0}, "structure": {"cell": {"a": 7.915, "b": 7.938, "c": 11.164}, "sites": [["Rb", "4e", 0, 0.25, 0.6219], ["Pa", "4c", 0.25, 0.25, 0.25], ["Np", "4a", 0, 0, 0], ["O", "4e", 0, 0.25, 0.3223], ["O", "4e", 0, 0.25, 0.9412], ["O", "16j", 0.184, 0.051, 0.123]], "relaxed_in": "r²SCAN", "starting_structure": "a calculated one from the Alexandria database"}, "ground_state": {"method": "r²SCAN", "program": "dft", "energy_above_hull_meV_per_atom": 63, "magnetic_order": "antiferromagnetic"}, "notes_on_the_results": {"notes": ["Holes: 4700 mₑ along b, 33000 along a and 36000 along c, with a harmonic mean of 11000. Their density-of-states mass, with all bands and valleys, is 35.4 mₑ. Two bands of one spin meet at the edge, to within 5 meV.", "The gap of these bands, 1.99 eV, is well under HSE06's, 3.77, so their edges may be other states than the real ones, or have other shapes.", "The magnetic cell is twice as large as the crystal's primitive cell. That folds the bands, so the next band can be the same one, brought from another wavevector.", "The remaining notes are on the crystal's structure and ground state.", "The ground state's band edges weren't searched for again with spin–orbit coupling, so its gap with that may be too wide."], "on_the_method": {"known_error": "We have no test on magnets or on bands as narrow as its electrons' and holes', whose masses depend strongly on the functional, and whose real carriers often hop as small polarons."}}, "run_times": {"this_property": ["r²SCAN single point with band energies, 8 runs (36 atoms, 64 k-points, spin-polarised): from 86 s (bands at 24 k-points) to 7.5 min (bands at 211 k-points) on 16 vCPUs, summing to 39 min.", "BoltzTraP2, band interpolation and Boltzmann transport (36 atoms, 28 bands, 334 irreducible k-points): 5 s on 4 vCPUs (AMD EPYC).", "Together these used 10 vCPU-hours."]}}